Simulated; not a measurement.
{"material": "amorphous Si₆₅Al₃₀Ca₅ oxynitride with 52% N", "nominal_atomic_percent": {"Al": 12.35, "Ca": 2.06, "N": 30.59, "O": 28.24, "Si": 26.76}, "how_its_cells_were_made": "The learned potential PET-MAD-S 1.6 cooled 6 melts of about 99 atoms (starting temperature 3900 to 4400 K) at 86 to 97 K/ps, with its pressure corrected to DFT's, to 45% of their starting temperature, and then to 300 K in a few ps. VASP, in r²SCAN+rVV10 without spin, then relaxed each glass's atoms and volume at 0 K. Springs kept the hot anions from pairing. So fast a quench leaves more disorder than a real glass has, and the composition may really crystallise or unmix.", "cell": "Number 1 of 6. One cell's values scatter about the glass's.", "atoms_in_the_cell": {"Al": 13, "Ca": 2, "N": 31, "O": 29, "Si": 27}, "structure": {"method": "A learned potential's quench, last relaxed in r²SCAN+rVV10 by our DFT code.", "cubic_cell_side_angstrom": 10.669, "positions_angstrom": {"Al": [[5.93, 6.86, 0.24], [5.01, 10.51, 6.59], [2.89, 10.6, 10.62], [8.09, 8.51, 0.72], [3.1, 0.97, 4.97], [0.7, 6.45, 9.23], [1.44, 10.35, 2.65], [0.88, 3.48, 6.53], [5.83, 4.4, 8.86], [8.55, 5.41, 10.33], [5.45, 7.04, 7.7], [1.16, 5.69, 1.5], [1.8, 8.8, 5.69]], "Ca": [[10.36, 4.05, 3.7], [6.81, 7.86, 4.15]], "N": [[7.79, 4.7, 8.64], [0.6, 2.31, 10.02], [8.18, 5.64, 3.68], [8.58, 8.33, 2.6], [4.71, 5.9, 1.23], [6.17, 3.5, 4.58], [6.72, 1.03, 6.57], [3.56, 2.85, 5.2], [9.14, 3.83, 0.38], [2.51, 1.12, 3.17], [10.54, 10.53, 3.67], [6.73, 4.31, 1.87], [4.23, 3.37, 2.46], [8.66, 1.86, 8.7], [5.99, 0.67, 9.43], [2.46, 3.32, 7.72], [4.01, 1.22, 0.7], [8.42, 2.77, 2.95], [0.18, 10.25, 8.92], [4.72, 8.01, 2.99], [7.78, 6.64, 0.8], [7.37, 7.3, 7.94], [7.69, 0.09, 3.85], [1.37, 10.12, 0.83], [6.86, 1.74, 1.19], [4.41, 10.25, 4.91], [5.55, 9.13, 7.85], [4.22, 5.52, 4.15], [5.36, 3.45, 10.38], [5.42, 3.4, 7.35], [1.48, 0.07, 5.91]], "O": [[0.34, 2.38, 5.17], [1.14, 6.3, 7.62], [3.92, 1.14, 6.96], [10.25, 6.16, 2.04], [0.78, 4.94, 5.48], [1.13, 7.82, 10.15], [0.6, 1.59, 7.71], [2.23, 9.16, 3.73], [6.42, 8.69, 10.57], [9.58, 6.36, 9.2], [5.51, 6.14, 9.3], [8.02, 10.03, 8.33], [2.38, 6.45, 2.36], [0.89, 5.1, 10.43], [9.36, 6.15, 6.54], [3.31, 7.8, 5.31], [4.06, 6.01, 7.12], [0.49, 7.69, 5.46], [9.52, 8.97, 10.67], [5.74, 7.12, 5.86], [9.36, 0.53, 5.98], [7.58, 9.24, 5.93], [2.22, 9.03, 7.48], [4.02, 9.39, 10.1], [2.51, 0.72, 8.95], [10.26, 3.86, 7.73], [8.78, 0.15, 1.69], [0.91, 3.84, 1.77], [8.07, 3.29, 6.42]], "Si": [[7.86, 0.16, 5.53], [1.79, 2.21, 8.77], [0.39, 9.26, 10.38], [3.83, 8.92, 4.05], [7.78, 1.18, 2.53], [10.24, 1.19, 9.01], [5.46, 9.66, 9.53], [0.32, 6.31, 6.25], [1.49, 10.44, 7.72], [6.52, 2.88, 6.16], [7.33, 0.83, 8.34], [8.73, 6.59, 2.38], [5.16, 4.28, 1.25], [3.48, 1.9, 2.14], [7.27, 8.86, 7.5], [3.86, 2.8, 6.89], [0.09, 0.74, 5.13], [4.46, 3.82, 4.15], [3.97, 6.52, 2.65], [7.87, 3.19, 1.32], [7.34, 4.19, 3.47], [4.26, 6.47, 5.59], [8.54, 6.17, 7.91], [0.18, 3.64, 0.32], [9.11, 9.9, 3.03], [8.75, 3.42, 7.91], [5.54, 1.76, 0.07]]}}, "density": {"method": "The volume that VASP's r²SCAN+rVV10 gave after the learned potential's quench.", "known_error": "It was 4% from the measured density (root mean square) in 45 oxide glasses and dense films.", "g_per_cm3": 2.85}, "thermal_conductivity": {"method": "Calculated by the harmonic theory of Allen and Feldman, in r²SCAN+rVV10 without spin, by our plane-wave PAW DFT code. That relaxed the cell's atoms again at its volume, to 0.003 eV/Å, and found its force constants by perturbation theory, at 500 eV and Γ. They were interpolated to 4×4×4 wavevectors, with the long-ranged forces of the Born charges. A mode's diffusivity sums its couplings to the others by the heat flux, and we gave that sum's delta function a Gaussian's standard deviation of 1.6 meV, which is four spacings of the lower half of the modes. The modes have Bose–Einstein statistics, and the structure is frozen at every temperature. Anharmonicity, the long free paths of sound waves, any electrons' heat and a film's interfaces are left out.", "known_error": "It usually reads low, and it failed its check on films. For about 55 bulk oxide glasses at room temperature, it gave a median 0.8 of the measured value, and 0.65 to 1.1 for eight in ten. About a quarter of those were measured as diffusivities, which we multiplied by our own heat capacities. For 19 oxide and nitride films the median was 0.8 too, but that range was 0.5 to 1.6, and it predicted the changes between one laboratory's films no better than assuming none. In–Zn and In–Ga–Zn oxides read 0.45 to 0.75, and no oxide of Hf or Zr could be checked. Other temperatures are nearly unchecked, and the cold values can be much lower still, as Si₃N₄'s was at 100 K.", "cautions": ["Some of these results are doubtful; see the notes after them."], "at_300_k_w_per_m_k": 1.12, "along_x_y_and_z_at_300_k_w_per_m_k": [0.987, 1.27, 1.1], "by_temperature_w_per_m_k": {"100 K": 0.45, "150 K": 0.693, "200 K": 0.878, "250 K": 1.01, "300 K": 1.12, "400 K": 1.26, "500 K": 1.34, "600 K": 1.4}, "notes_on_the_results": {"cautions": ["In this cell, halving or doubling the Gaussian changes the value at 100 K by 11%."]}}, "dielectric_response": {"method": "Perturbation theory in r²SCAN+rVV10 by our DFT code, on a shifted 2×2×2 mesh, with the ions' part from the harmonic modes at Γ. One soft mode can dominate that part in a cell.", "known_error": "These weren't themselves checked against measurements. In 356 oxide cells both constants were a median 2% above those of a method in VASP, whose static constant erred by about 25% against measured oxides. That one was 1.6 to 1.8 times too high for five of nine films with much La or Zr, and only 0.4 to 0.6 of the four highest measured constants, those of Nb₂O₅, SrTa₂O₆, LaLuO₃ and a bismuth borate.", "electronic_dielectric_constant": 3.27, "static_dielectric_constant": 7.35, "mean_born_charges_e": {"Al": 2.79, "Ca": 2.36, "N": -2.23, "O": -1.87, "Si": 3.06}}, "run_times": ["r²SCAN+rVV10 relaxation, perturbation theory with a field and Allen–Feldman sums in our DFT code (102 atoms): 423 s on 16 vCPUs (AMD EPYC)."]}